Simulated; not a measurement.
{"material": "amorphous SiO₂/largely crystalline HfO₂ with an oxide layer of 75% Ti and 25% C", "family": "dipole layers between amorphous silica and largely crystalline hafnia", "design": {"dopant": "Ti", "codopant": "C", "share": 25}, "added_cations_1e14_per_cm2": {"C": 1.81, "Ti": 5.44}, "method": "Learned potentials made this structure. NEP89 quenched the two films, and PET-MAD relaxed them, and then, with every mass set to 25 u, melted the middle of the stack at 5000 K, held it at 3200 K for 4.5 ps, cooled it to 1400 K in 9 ps and then to 100 K, and relaxed it. r²SCAN at 500 eV (PAW, Γ point, dipole correction) then relaxed it for up to 12 steps, towards 0.12 eV/Å. Atoms tagged 0 stayed where the potentials put them, and those tagged 2 moved as one body. The undoped stacks' and crystalline oxides' values were calculated beforehand in the DFT code, with the same PAW files. A threshold shift is the vacuum step of a blank, which is the same stack with a layer of HfO₂, less this stack's. In trials with C alone, no chain of bonds joined the silica to the hafnia in 12 of 16 cells. The shift of such a cell is that of two separate faces with the oxide between them, and not of a bonded gate stack. About half of the carbon was free CO₂.", "check_against_measurements": "This method missed its check: for six elements, differences between mean shifts were 0.32 V off, where 0.25 was allowed and predicting no change gives 0.44. That supports a large change's direction, and not its size. The other quantities are unchecked. No measured shift was compared for C. Measured with Ti alone, in other stacks: about +0.25 V for 1 nm of its oxide (Maeng et al., Applied Physics Letters 96, 082905, 2010).", "limits": "There is no silicon channel, gate metal or fixed charge, and the layer was put at the interface by hand. The potentials have no explicit long-range electrostatics. PET-MAD's energies favour large dipoles more than r²SCAN's do, so it probably exaggerates differences between layers. The slab's free faces can set its gap. The melt's height is fixed by an assumed volume for each oxide, which the added thickness mostly repeats.", "note": "This is one small glass. Its step scatters from glass to glass by 0.6 to 1.2 V, depending on the layer, so only the mean of many is a prediction. A state's shares are as the DFT code divides it among the atoms, and another division would give other shares.", "zero_of_the_shifts": "The blank only adds HfO₂ to HfO₂, which should shift nothing, yet its vacuum step lies 0.26 ± 0.05 V from that of the stack with no layer, for an unknown cause. So the zero of these shifts is unsure by about that much, and those from the blank were mostly more negative than the measured ones. This layer's mean shift is negative from the blank and positive from the stack with no layer, so the calculation doesn't show which way it moves a threshold.", "threshold_shift_of_all_cells_V": {"mean": -0.143, "standard_error": 0.059, "cells": 124, "mean_from_the_stack_with_no_layer": 0.131}, "r2SCAN": {"vacuum_step_hafnia_less_silica_eV": -1.827, "slab_gap_eV": 3.431, "highest_filled_state_shares": {"O": 0.95, "Si": 0.0, "Hf": 0.05, "C": 0.0, "Ti": 0.0}, "lowest_empty_state_shares": {"O": 0.2, "Si": 0.0, "Hf": 0.04, "C": 0.0, "Ti": 0.76}, "threshold_shift_V": 0.737, "largest_force_left_eV_per_angstrom": 0.103, "dopants": {"C": {"effective_coordination_number": 2.0, "oxygen_bond_angstrom": 1.162, "share_of_its_oxygens_on_Si": 0.0, "share_of_its_oxygens_on_Hf": 0.0}, "Ti": {"effective_coordination_number": 4.28, "oxygen_bond_angstrom": 1.853, "share_of_its_oxygens_on_Si": 0.12, "share_of_its_oxygens_on_Hf": 0.83}}, "Si_O_Si_bridges": 46, "oxygens_on_one_Si": 4, "O_O_bonds": 0}, "structure_from_the_learned_potentials": {"cell_angstrom": [10.5, 10.5, 30.0], "elements": "O O O Si O O Si Si O O O O O O Si O O Si Si O O O Si O O Si Si Si Si O O O Si Si O O O O O O O O O Si O Si O O O O O O Si Si Si O Si O Si O Si O O Si O Si Si O O O O O O O Hf Hf O O O Hf O O O Hf O Hf Hf O O O O Hf O Hf O O Hf O Hf O Hf O O Hf O Hf O O O O O O Hf O O O O Hf Hf Hf O O O O O Hf O Hf O O O Hf Hf Hf O O Hf O Hf O O O O O O C O O Ti O O Ti O O O O O O Ti Ti C O Ti O Ti O O O", "tags": "010101000100110001111001111100000010100001110011001100111000000011110011212111122111122221111111211112222122122221112211222111121211211221221121111111111111111111111111", "positions_angstrom": [[1.491, 1.993, 9.08], [2.338, 4.104, 10.47], [9.067, 2.102, 5.575], [4.813, 9.556, 13.234], [9.126, 8.83, 7.732], [3.147, 5.596, 12.434], [10.117, 4.784, 8.456], [3.852, 3.66, 6.744], [1.049, 8.034, 7.799], [5.143, 8.638, 10.247], [8.272, 7.332, 5.732], [5.706, 0.946, 8.302], [7.404, 2.08, 10.101], [0.397, 10.08, 9.331], [5.2, 6.271, 7.358], [8.322, 10.027, 5.537], [3.523, 3.583, 8.304], [0.743, 0.95, 10.09], [2.291, 4.25, 12.072], [0.721, 4.448, 12.462], [7.511, 7.686, 10.996], [2.605, 4.09, 5.831], [10.39, 8.672, 8.735], [1.706, 0.708, 11.386], [9.361, 6.231, 12.042], [8.52, 2.141, 11.29], [6.546, 8.976, 10.916], [9.865, 4.758, 11.626], [1.323, 4.971, 6.206], [8.034, 4.657, 5.928], [4.728, 7.453, 6.352], [4.507, 6.543, 8.806], [7.152, 0.854, 9.053], [3.943, 8.838, 6.648], [2.831, 7.566, 10.595], [4.949, 4.838, 6.654], [10.13, 4.732, 10.034], [9.481, 3.463, 7.752], [6.614, 1.457, 5.856], [8.233, 0.871, 7.834], [0.058, 4.29, 5.466], [7.305, 10.028, 9.952], [2.813, 2.826, 12.709], [3.954, 7.908, 9.467], [1.112, 4.947, 7.834], [1.286, 8.006, 6.186], [9.906, 1.653, 10.615], [3.761, 1.919, 10.448], [4.82, 10.1, 6.221], [6.773, 6.34, 7.619], [8.721, 3.643, 11.89], [10.006, 7.656, 9.921], [9.26, 3.594, 6.135], [5.319, 1.043, 6.711], [2.799, 2.882, 9.526], [4.081, 8.134, 12.871], [3.097, 1.428, 11.866], [9.29, 6.03, 7.817], [9.034, 8.709, 6.108], [0.013, 8.662, 5.458], [8.076, 6.075, 6.735], [2.578, 8.879, 5.798], [1.52, 6.485, 5.709], [8.101, 0.973, 6.211], [6.226, 9.55, 12.406], [2.921, 7.214, 12.194], [9.113, 7.624, 11.267], [1.56, 7.556, 13.015], [3.565, 8.89, 8.227], [4.25, 2.17, 6.315], [3.938, 0.349, 12.715], [8.216, 1.158, 12.535], [6.832, 5.409, 23.835], [1.921, 4.046, 16.729], [4.12, 5.646, 23.935], [4.302, 9.313, 20.077], [0.276, 10.371, 16.798], [0.725, 10.21, 20.554], [0.274, 0.413, 13.88], [4.237, 1.743, 23.975], [8.144, 0.294, 23.977], [3.225, 0.763, 19.906], [4.913, 7.36, 19.935], [9.149, 5.408, 20.265], [3.636, 3.486, 18.481], [6.902, 7.336, 23.149], [1.338, 3.602, 22.366], [5.199, 7.359, 24.368], [10.418, 3.526, 23.954], [5.778, 0.175, 20.337], [5.165, 3.708, 20.489], [4.135, 9.949, 16.576], [7.702, 8.744, 19.304], [3.626, 5.277, 16.764], [8.198, 1.326, 21.637], [6.841, 1.887, 18.815], [9.495, 9.116, 23.77], [5.726, 3.853, 12.198], [6.492, 7.235, 18.319], [2.338, 6.858, 20.799], [9.463, 9.093, 20.255], [7.961, 8.094, 24.542], [8.247, 6.219, 22.004], [9.11, 5.146, 23.529], [5.628, 1.992, 22.542], [4.788, 2.018, 19.455], [2.651, 2.152, 22.893], [4.831, 5.433, 22.12], [7.719, 6.035, 19.183], [2.266, 5.058, 23.372], [2.915, 0.035, 24.134], [8.42, 9.049, 22.06], [6.322, 3.914, 22.387], [1.489, 1.951, 18.156], [3.25, 9.459, 21.803], [2.234, 4.141, 20.573], [10.194, 6.806, 24.015], [4.11, 8.972, 23.604], [4.029, 5.45, 20.016], [9.064, 8.756, 16.386], [4.568, 3.693, 24.449], [5.428, 0.053, 24.095], [7.955, 3.333, 23.433], [8.548, 9.383, 14.614], [0.228, 8.591, 18.591], [1.412, 0.054, 18.718], [7.8, 3.885, 20.91], [9.322, 1.838, 23.312], [2.936, 9.255, 18.315], [0.143, 0.388, 23.922], [2.587, 5.915, 18.49], [8.498, 2.255, 19.89], [6.764, 0.153, 22.469], [1.38, 3.922, 18.722], [10.315, 7.269, 20.701], [2.814, 7.386, 23.83], [1.624, 0.256, 22.401], [0.157, 5.698, 18.779], [1.23, 6.863, 22.623], [5.735, 8.807, 22.201], [0.282, 1.916, 21.841], [10.478, 5.096, 21.96], [0.772, 8.832, 22.738], [8.99, 0.384, 19.259], [2.774, 1.068, 15.69], [7.258, 2.325, 15.293], [9.961, 3.504, 19.449], [0.09, 7.583, 15.677], [7.147, 10.426, 18.503], [7.822, 10.346, 16.944], [8.18, 2.758, 15.848], [9.184, 10.267, 13.235], [5.512, 9.241, 17.969], [7.642, 7.502, 16.74], [6.342, 1.897, 14.73], [4.274, 3.608, 15.866], [4.508, 1.217, 17.496], [9.528, 8.968, 12.052], [1.652, 7.543, 14.85], [3.194, 2.547, 16.76], [5.959, 4.471, 13.149], [5.132, 5.746, 17.998], [1.251, 0.13, 15.344], [6.198, 5.088, 14.104], [1.185, 7.099, 19.28], [5.023, 9.662, 14.836], [3.013, 6.539, 15.434], [2.387, 9.149, 15.434]]}, "structure_after_r2SCAN": {"cell_angstrom": [10.5, 10.5, 30.0], "elements": "O O O Si O O Si Si O O O O O O Si O O Si Si O O O Si O O Si Si Si Si O O O Si Si O O O O O O O O O Si O Si O O O O O O Si Si Si O Si O Si O Si O O Si O Si Si O O O O O O O Hf Hf O O O Hf O O O Hf O Hf Hf O O O O Hf O Hf O O Hf O Hf O Hf O O Hf O Hf O O O O O O Hf O O O O Hf Hf Hf O O O O O Hf O Hf O O O Hf Hf Hf O O Hf O Hf O O O O O O C O O Ti O O Ti O O O O O O Ti Ti C O Ti O Ti O O O", "tags": "010101000100110001111001111100000010100001110011001100111000000011110011212111122111122221111111211112222122122221112211222111121211211221221121111111111111111111111111", "positions_angstrom": [[1.491, 1.993, 9.08], [2.317, 4.131, 10.466], [9.067, 2.102, 5.575], [4.729, 9.583, 13.254], [9.126, 8.83, 7.732], [3.052, 5.646, 12.452], [10.117, 4.784, 8.456], [3.852, 3.66, 6.744], [1.049, 8.034, 7.799], [5.101, 8.653, 10.266], [8.272, 7.332, 5.732], [5.706, 0.946, 8.302], [7.407, 2.128, 10.036], [0.378, 10.094, 9.329], [5.2, 6.271, 7.358], [8.322, 10.027, 5.537], [3.523, 3.583, 8.304], [0.721, 0.962, 10.097], [2.242, 4.276, 12.067], [0.67, 4.442, 12.458], [7.455, 7.676, 10.964], [2.605, 4.09, 5.831], [10.39, 8.672, 8.735], [1.704, 0.723, 11.378], [9.328, 6.252, 12.042], [8.473, 2.19, 11.262], [6.5, 8.978, 10.94], [9.827, 4.782, 11.617], [1.323, 4.971, 6.206], [8.034, 4.657, 5.928], [4.728, 7.453, 6.352], [4.507, 6.543, 8.806], [7.152, 0.854, 9.053], [3.943, 8.838, 6.648], [2.801, 7.571, 10.575], [4.949, 4.838, 6.654], [10.12, 4.747, 10.032], [9.481, 3.463, 7.752], [6.614, 1.457, 5.856], [8.233, 0.871, 7.834], [0.058, 4.29, 5.466], [7.266, 10.063, 10.009], [2.778, 2.855, 12.7], [3.939, 7.905, 9.463], [1.112, 4.947, 7.834], [1.286, 8.006, 6.186], [9.884, 1.651, 10.666], [3.756, 1.962, 10.448], [4.82, 10.1, 6.221], [6.773, 6.34, 7.619], [8.665, 3.687, 11.867], [9.985, 7.7, 9.952], [9.26, 3.594, 6.135], [5.319, 1.043, 6.711], [2.783, 2.905, 9.524], [3.962, 8.179, 12.898], [3.082, 1.466, 11.852], [9.29, 6.03, 7.817], [9.034, 8.709, 6.108], [0.013, 8.662, 5.458], [8.076, 6.075, 6.735], [2.578, 8.879, 5.798], [1.52, 6.485, 5.709], [8.101, 0.973, 6.211], [6.171, 9.5, 12.458], [2.826, 7.258, 12.182], [9.053, 7.644, 11.271], [1.416, 7.639, 12.902], [3.565, 8.89, 8.227], [4.25, 2.17, 6.315], [3.943, 0.397, 12.677], [8.025, 1.248, 12.492], [6.335, 5.606, 23.813], [1.531, 4.229, 16.701], [3.623, 5.843, 23.913], [3.884, 9.527, 20.082], [-0.039, 10.538, 16.763], [0.326, 10.387, 20.508], [0.032, 0.516, 13.789], [3.739, 1.94, 23.952], [7.647, 0.491, 23.955], [2.831, 0.961, 19.852], [4.466, 7.572, 19.904], [8.686, 5.585, 20.247], [3.215, 3.68, 18.452], [6.404, 7.533, 23.126], [0.841, 3.799, 22.344], [4.701, 7.556, 24.346], [9.92, 3.723, 23.932], [5.353, 0.383, 20.341], [4.74, 3.929, 20.451], [3.798, 10.156, 16.534], [7.282, 8.945, 19.313], [3.22, 5.463, 16.748], [7.705, 1.521, 21.632], [6.443, 2.071, 18.806], [8.997, 9.313, 23.748], [5.632, 3.988, 12.199], [6.085, 7.451, 18.282], [1.878, 7.029, 20.783], [9.03, 9.288, 20.262], [7.463, 8.291, 24.519], [7.75, 6.416, 21.982], [8.613, 5.343, 23.507], [5.13, 2.19, 22.519], [4.386, 2.22, 19.411], [2.153, 2.35, 22.871], [4.333, 5.63, 22.098], [7.263, 6.244, 19.189], [1.769, 5.256, 23.35], [2.418, 0.232, 24.112], [7.922, 9.247, 22.038], [5.825, 4.112, 22.365], [1.068, 2.14, 18.132], [2.77, 9.67, 21.775], [1.759, 4.322, 20.545], [9.696, 7.003, 23.992], [3.612, 9.17, 23.582], [3.582, 5.667, 20.002], [8.777, 8.924, 16.42], [4.07, 3.89, 24.427], [4.931, 0.251, 24.073], [7.458, 3.53, 23.411], [8.265, 9.574, 14.653], [-0.253, 8.765, 18.539], [1.021, 0.246, 18.675], [7.366, 4.067, 20.905], [8.824, 2.035, 23.289], [2.559, 9.478, 18.238], [-0.355, 0.585, 23.9], [2.147, 6.098, 18.47], [8.085, 2.444, 19.903], [6.267, 0.35, 22.447], [0.939, 4.102, 18.689], [9.866, 7.461, 20.688], [2.316, 7.583, 23.808], [1.126, 0.454, 22.379], [-0.299, 5.888, 18.75], [0.732, 7.06, 22.601], [5.237, 9.004, 22.179], [-0.23, 2.113, 21.8], [9.989, 5.298, 21.945], [0.274, 9.029, 22.715], [8.593, 0.577, 19.289], [2.432, 1.247, 15.658], [7.169, 2.526, 15.445], [9.525, 3.701, 19.423], [-0.213, 7.82, 15.558], [6.778, 10.621, 18.472], [7.538, 10.534, 16.952], [8.113, 2.972, 15.958], [8.925, 10.331, 13.218], [5.15, 9.459, 17.942], [7.332, 7.695, 16.767], [6.229, 2.089, 14.923], [3.895, 3.811, 15.843], [4.131, 1.426, 17.469], [9.369, 8.976, 12.119], [1.353, 7.736, 14.738], [2.806, 2.749, 16.727], [5.849, 4.63, 13.14], [4.716, 5.976, 17.959], [0.934, 0.28, 15.296], [6.075, 5.271, 14.083], [0.728, 7.268, 19.258], [4.81, 9.762, 14.867], [2.658, 6.721, 15.398], [2.108, 9.332, 15.345]]}, "run_times": ["melt and quench of 2 cells with the learned potential PET-MAD, 64 runs (168 atoms): 2,254 to 6,858 s each on 4 vCPUs (AMD EPYC, Intel Xeon).", "r²SCAN relaxation, 124 runs (168 atoms): 97 to 1,110 s each on 16 vCPUs (AMD EPYC, Intel Xeon).", "HSE06 single point, 4 runs (168 atoms): 434 to 783 s each on 16 vCPUs (AMD EPYC, Intel Xeon)."]}